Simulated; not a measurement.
{"formula": "TiCl2", "space_group": "P-3m1", "property": "relaxed structure and ground state", "method": {"name": "r²SCAN0", "program": "dft", "in_general": "The crystal is relaxed with density functional theory in a plane-wave PAW code, using r²SCAN0, a hybrid of r²SCAN with a quarter of exact exchange, with spin. DFT starts from a learned potential's guess (PET-MAD or PET-OMat) where that lies near the starting structure, and from the starting structure too where the guess goes far. A few collinear magnetic orders are tried wherever a moment survives, and the relaxation keeps the starting symmetry unless such an order lowers it. All this is at 0 K, for perfectly ordered crystals, without zero-point energy, spin–orbit coupling, a Hubbard U or long-range dispersion forces. Here r²SCAN relaxes each crystal first and searches its magnetic orders. r²SCAN0 then relaxes it again on a coarser k-mesh, and its energy is corrected to the usual mesh by the change that r²SCAN shows between the two. In HSE06, where we tested it, that leaves an error of about 2 meV per atom in an insulator, and up to 20 in a metal. Where both functionals give a crystal no moments and a gap of over 0.15 eV, and r²SCAN shows that the coarser mesh displaces its structure, that is corrected in the same way."}, "values": {"volume_Å3_per_atom": 24.28, "density_g_per_cm3": 2.71, "formation_energy_eV_per_atom": -2.11, "band_gap_eV": 4.03, "least_direct_gap_eV": 4.23, "magnetic_order": "antiferromagnetic", "net_spin_moment_μB_per_formula_unit": 0.0, "largest_atomic_spin_moment_μB": 1.57}, "structure": {"cell": {"a": 3.721, "c": 6.075}, "sites": [["Ti", "1a", 0, 0, 0], ["Cl", "2d", "1/3", "2/3", 0.2273]], "relaxed_in": "r²SCAN0", "starting_structure": "a calculated one from the Materials Project", "before_relaxation": {"space_group": "P-3m1", "cell": {"a": 3.527, "c": 6.824}, "sites": [["Ti", "1a", 0, 0, 0], ["Cl", "2d", "1/3", "2/3", 0.2195]]}}, "measured": ["Measured at an unlisted temperature: a = 3.561 Å and c = 5.875 Å (Wyckoff, Crystal Structures, volume 1, 1963; COD 9009121). The relaxed volume is 12.9% larger. Only the cell is compared, since that entry's coordinates are uncertain."], "notes_on_the_results": {"notes": ["Relaxed TiCl₂: space group P-3m1, 3 atoms in the primitive cell, 24.28 Å³ per atom, 2.71 g/cm³", "Neighbours: Ti has 6 Cl at 2.55 Å [TiCl₆ octahedron, angles 86 to 94°]. Cl has 3 Ti at 2.55 Å. The shortest Ti–Ti distance is 3.72 Å.", "The strongest bonds, judged by their lengths, form layers, and the shortest contact between those is Cl–Cl at 3.95 Å.", "DFT ends in this structure both from the starting structure and from a learned potential's guess.", "Formation energy: −2.110 eV per atom, from ω-Ti (space group P6/mmm, ferrimagnetic in the lowest state that our search found in r²SCAN0, unlike the real metal; r²SCAN0 puts this form 99 meV per atom lower than hcp Ti) and Cl₂ molecules.", "Magnetism: undecided, since the states that were compared may fill their orbitals differently. The results here are for the one that ends lowest, which is antiferromagnetic, with no net moment. That doubt is from r²SCAN's search. Spins are opposed in 2/3 of the Ti–Ti pairs at 3.72 Å. The spins form alternating (011) layers, 2.8 Å apart. The moments within atomic spheres, whose radii are about 0.4 of each atom's shortest bond and so grow with it, are Ti ±1.57 μB. r²SCAN searched the magnetic orders from 13 collinear starts, and its best with opposed spins was then relaxed in r²SCAN0, as were parallel spins. In r²SCAN0 it lies 25 meV per Ti below them.", "This order strains the crystal by up to 0.6%, which is averaged out in the structure above.", "r²SCAN had relaxed the crystal to 23.13 Å³ per atom.", "Band gap (r²SCAN0): 4.03 eV, indirect. The least direct gap is 4.23 eV. That is in the zone of the magnetic cell, which is twice as large as the crystal's primitive cell and folds its bands. On this structure r²SCAN's gap is 0.96 eV, and its least direct gap is 1.07 eV."]}, "run_times": {"this_calculation": ["r²SCAN single point, 26 runs: from 4 s (3 atoms, 196 k-points, spin-polarised, light settings) to 24 s (6 atoms, 240 k-points, spin-polarised) on 4 vCPUs, summing to 3.3 min.", "r²SCAN single point (12 atoms, 48 k-points, spin-polarised, light settings): 5 s on 16 vCPUs (AMD EPYC).", "r²SCAN relaxation, 5 runs (3 atoms, spin-polarised): from 6 s (144 k-points, 2 steps) to 24 s (726 k-points, 12 steps) on 4 vCPUs, summing to 64 s.", "r²SCAN relaxation, 4 runs (6 atoms, spin-polarised): from 4 s (135 k-points, 2 steps) to 11 s (135 k-points, 8 steps) on 16 vCPUs (AMD EPYC), summing to 29 s.", "r²SCAN0 single point, 4 runs (spin-polarised): from 11 s (3 atoms, 144 k-points) to 25 s (6 atoms, 72 k-points) on 16 vCPUs, summing to 67 s.", "PBEsol+U single point, 6 runs (spin-polarised): from 3 s to 4 s (both of those: 6 atoms, 16 k-points) on 4 vCPUs (AMD EPYC), summing to 19 s.", "PBEsol+U search for the lowest filling of the orbitals, 3 runs (spin-polarised, light settings): from 3 s (3 atoms, 36 k-points) to 12 s (6 atoms, 16 k-points) on 4 vCPUs (AMD EPYC), summing to 19 s.", "r²SCAN0 single point, 3 runs (spin-polarised): from 11 s (3 atoms, 144 k-points) to 66 s (6 atoms, 72 k-points) on 16 vCPUs (AMD EPYC), summing to 2.2 min.", "r²SCAN0 relaxation, 3 runs (spin-polarised): from 27 s (3 atoms, 144 k-points, 7 steps) to 1.9 min (6 atoms, 72 k-points, 5 steps) on 16 vCPUs (AMD EPYC), summing to 3.5 min.", "r²SCAN single point with band energies (6 atoms, 240 k-points, bands at 283 k-points, spin-polarised): 6 s on 16 vCPUs (AMD EPYC).", "r²SCAN single point with band energies (6 atoms, 240 k-points, bands at 36 k-points, spin-polarised): 10 s on 4 vCPUs (AMD EPYC).", "r²SCAN0 single point with band energies (6 atoms, 48 k-points, bands at 5 k-points, spin-polarised): 25 s on 16 vCPUs (Intel Xeon).", "Together these used 2.5 vCPU-hours."]}}